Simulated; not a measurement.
{"formula": "C10H12Co2N2O10", "space_group": "P2_1/c", "property": "electric field gradients and quadrupole couplings", "method": {"name": "r²SCAN+rVV10", "program": "dft", "known_error": "In our tests on 74 crystals, none a known magnet or with a U, 83 quadrupole couplings lay typically 10% from the measured ones, but small ones can be far off, and in four salts with nearly degenerate d orbitals Fe's Mössbauer splittings were mostly 1.6 to 3 times too large."}, "notes": ["The gradients are for atoms at rest. Vzz is the tensor's principal value of largest size. A coupling is the size of eQVzz/h, for the isotope's tabulated quadrupole moment Q (Stone, IAEA, INDC(NDS)-0833, 2021). A site's number counts its element's sites in the structure's order.", "The gradients are those of the magnetic state, whose order, uneven filling of the orbitals or slight distortion can give a site a gradient or an asymmetry that the structure's symmetry forbids. Where it makes a site's atoms differ, the largest is given. An NQR line leaves out the hyperfine field of that order, which would split it.", "Our tests had no ²H, and no ¹⁴N in a molecule. Where water or a CH₃, NH₃ or NH₄ group turns, a measured coupling is an average, and can be far smaller.", "The remaining notes are on the crystal's structure and ground state.", "Without a U, the gap in r²SCAN+rVV10 of a compound with moments on an open d shell can be several times too narrow.", "r²SCAN+rVV10 can choose the wrong magnetic order, or give one to a crystal that really has none."], "caution": "Some of these results are doubtful; see the notes after them.", "structure": {"cell": {"a": 6.803, "b": 13.994, "c": 9.857, "beta": 131.42}, "sites": [["N", "4e", 0.0997, 0.071, 0.4595], ["H", "4e", 0.0425, 0.5389, 0.5974], ["H", "4e", 0.2008, 0.089, 0.9057], ["H", "4e", 0.2574, 0.6389, 0.1758], ["H", "4e", 0.4361, 0.5118, 0.1052], ["H", "4e", 0.4267, 0.2105, 0.8058], ["H", "4e", 0.359, 0.7056, 0.4767], ["Co", "4e", 0.2649, 0.1885, 0.4222], ["C", "4e", 0.0481, 0.1049, 0.9109], ["C", "4e", 0.1411, 0.5766, 0.0968], ["C", "4e", 0.1842, 0.1564, 0.0884], ["C", "4e", 0.1556, 0.6647, 0.7547], ["C", "4e", 0.2405, 0.5064, 0.0571], ["O", "4e", 0.0942, 0.7471, 0.771], ["O", "4e", 0.1899, 0.1173, 0.2056], ["O", "4e", 0.2917, 0.2364, 0.1121], ["O", "4e", 0.3781, 0.6281, 0.8709], ["O", "4e", 0.4563, 0.194, 0.9155]], "relaxed_in": "r²SCAN+rVV10", "starting_structure": "a measured one from the Crystallography Open Database"}, "values": {"sites": {"N": {"Vzz_1e21_V_per_m2": -7.92, "asymmetry": 0.46, "isotope": "14N", "quadrupole_coupling_size_MHz": 3.91, "highest_NQR_line_MHz": 3.38}, "H1": {"Vzz_1e21_V_per_m2": 2.78, "asymmetry": 0.05, "isotope": "2H", "quadrupole_coupling_size_MHz": 0.192, "highest_NQR_line_MHz": 0.146}, "H2": {"Vzz_1e21_V_per_m2": 2.63, "asymmetry": 0.03, "isotope": "2H", "quadrupole_coupling_size_MHz": 0.182, "highest_NQR_line_MHz": 0.138}, "H3": {"Vzz_1e21_V_per_m2": 2.77, "asymmetry": 0.07, "isotope": "2H", "quadrupole_coupling_size_MHz": 0.191, "highest_NQR_line_MHz": 0.147}, "H4": {"Vzz_1e21_V_per_m2": 2.75, "asymmetry": 0.07, "isotope": "2H", "quadrupole_coupling_size_MHz": 0.19, "highest_NQR_line_MHz": 0.146}, "H5": {"Vzz_1e21_V_per_m2": 3.12, "asymmetry": 0.1, "isotope": "2H", "quadrupole_coupling_size_MHz": 0.216, "highest_NQR_line_MHz": 0.167}, "H6": {"Vzz_1e21_V_per_m2": 3.26, "asymmetry": 0.09, "isotope": "2H", "quadrupole_coupling_size_MHz": 0.225, "highest_NQR_line_MHz": 0.174}, "Co": {"Vzz_1e21_V_per_m2": 11.0, "asymmetry": 0.65, "Vzz_axis": "at 52° to its shortest bond (to O)", "isotope": "59Co", "quadrupole_coupling_size_MHz": 112, "highest_NQR_line_MHz": 22.9}, "C1": {"Vzz_1e21_V_per_m2": -1.33, "asymmetry": 0.58}, "C2": {"Vzz_1e21_V_per_m2": 2.92, "asymmetry": 0.8}, "C3": {"Vzz_1e21_V_per_m2": 3.78, "asymmetry": 0.4}, "C4": {"Vzz_1e21_V_per_m2": 3.82, "asymmetry": 0.39}, "C5": {"Vzz_1e21_V_per_m2": 3.34, "asymmetry": 0.88}, "O1": {"Vzz_1e21_V_per_m2": -10.4, "asymmetry": 0.95, "isotope": "17O", "quadrupole_coupling_size_MHz": 6.45, "highest_NQR_line_MHz": 1.72}, "O2": {"Vzz_1e21_V_per_m2": -12.4, "asymmetry": 0.61, "isotope": "17O", "quadrupole_coupling_size_MHz": 7.69, "highest_NQR_line_MHz": 2.17}, "O3": {"Vzz_1e21_V_per_m2": -10.5, "asymmetry": 0.97, "isotope": "17O", "quadrupole_coupling_size_MHz": 6.5, "highest_NQR_line_MHz": 1.73}, "O4": {"Vzz_1e21_V_per_m2": -12.9, "asymmetry": 0.61, "isotope": "17O", "quadrupole_coupling_size_MHz": 7.98, "highest_NQR_line_MHz": 2.25}, "O5": {"Vzz_1e21_V_per_m2": -10.4, "asymmetry": 1.0, "isotope": "17O", "quadrupole_coupling_size_MHz": 6.41, "highest_NQR_line_MHz": 1.7}}}, "ground_state": {"method": "r²SCAN+rVV10", "program": "dft", "energy_above_hull_meV_per_atom": 148, "magnetic_order": "antiferromagnetic"}, "notes_on_the_results": {"notes": ["By Löwdin's projections, Co's d orbitals hold 7.24 electrons, and dxy + dx²−y² − (dxz + dyz)/2 − dz² is +0.42, with z along the axis of Vzz. These counts move charge from anions to cations, so they compare only between sites with like neighbours, and to about 0.03 electron. A positive imbalance makes Vzz more positive, but uneven p orbitals, which aren't counted, often outweigh it.", "Where the asymmetry is near 1, Vzz's sign and axis say little.", "The remaining notes are on the crystal's structure and ground state.", "Its volume ends 6% smaller than in the measured structure from which it began."]}, "run_times": {"this_property": ["r²SCAN+rVV10 single point with electric field gradients (144 atoms, 32 k-points, spin-polarised): 15 min on 16 vCPUs (AMD EPYC).", "r²SCAN+rVV10 single point (144 atoms, 32 k-points, spin-polarised): 15 min on 16 vCPUs (AMD EPYC).", "Together these used 8.0 vCPU-hours."]}}